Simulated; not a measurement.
{"formula": "CaV2O6", "space_group": "C2/m", "property": "point defect", "of": {"defect": "interstitial H"}, "method": {"name": "HSE06 supercell at one k-point, with the atoms held where r²SCAN left them after a search in PBEsol, and corrected for its size", "program": "VASP 6.6.1, with our DFT code for the band gap and the permittivities, and pydefect 0.10.1 for the correction"}, "notes": ["Charges from +1 to −1 were calculated, in a supercell of 54 atoms whose images lie 9.5 Å apart. There, at one mean-value k-point, away from Γ, VASP relaxed eleven defect structures with PBEsol, and then, with r²SCAN, the best at each charge that the defect held. A relaxation stops, often at its first step in the second functional, once it is predicted to gain under 4 meV more in the first or 8 meV in the second, and that gain is counted. One that runs out of steps may have up to 50 meV left. The size correction (after Kumagai and Oba) uses a static permittivity of 7.4 to 17.5 by axis.", "Only its likeliest places were calculated, so a lower one may have been missed. Only the nearest neighbours are listed, so longer bonds may be left out.", "In such a compound of V, HSE06's gap may be too wide as well as too narrow, and the levels' depths err with it.", "The remaining notes are on the crystal's structure and ground state.", "A crystal with this formula and space group has been made, but this one began from another, predicted structure, and needn't have the same arrangement of atoms.", "In our tests on thirteen oxides of pentavalent V, the gap in r²SCAN was from 13% narrower than the measured one to 30% wider, and more often wider."], "caution": "Some of these results are doubtful; see the notes after them.", "structure": {"cell": {"a": 10.111, "b": 3.636, "c": 7.131, "beta": 103.51}, "sites": [["Ca", "2a", 0, 0, 0], ["V", "4i", 0.2362, 0, 0.6712], ["O", "4i", 0.0901, 0, 0.7282], ["O", "4i", 0.246, 0, 0.3964], ["O", "4i", 0.36, 0, 0.874]], "relaxed_in": "r²SCAN", "starting_structure": "a calculated one from the Alexandria database"}, "values": {"host_band_gap_eV": 4.51, "stable_charges": [1, 0], "transition_levels": [{"charges": "+1/0", "above_valence_band_eV": 2.59, "below_conduction_band_eV": 1.92}]}, "ground_state": {"method": "r²SCAN", "program": "our DFT code", "energy_above_hull_meV_per_atom": 0, "magnetic_order": "none"}, "notes_on_the_results": {"notes": ["VASP then ran HSE06 on three of the defect's structures and on the perfect cell, with the atoms held. Those are the states that were stable in r²SCAN or might become so, and the hybrid hasn't tested any other charge. The valence-band top is the perfect cell's highest level, moved by r²SCAN's step from its k-point to the true top, and the gap of 4.5 eV is HSE06's by our DFT code.", "As the Fermi level rises through the gap, the defect's charge goes from +1 to 0. (+1/0) lies 2.59 eV above the valence-band top and 1.92 eV below the conduction-band bottom. No negative state was found to be stable in the gap.", "Counting from the valence-band top, the study from r²SCAN's energies, in the same gap, has (+1/0) at 2.97 eV.", "At a charge of +1, it has 1 O at 0.99 Å. At a charge of 0, with one unpaired electron and 85% of the atoms' spin on one V, it has 1 O at 0.96 Å.", "At a charge of 0, HSE06 leaves a force of 0.9 eV/Å, net of any in the perfect cell, on an atom, so that state might gain up to some tenths of an eV by relaxing.", "In r²SCAN the lowest state at a charge of −1 came from the proton's own structure, and lies 0.56 eV below the best from the other starting structures. From +1 to that state the H stays bonded to O, and the highest filled orbital then has its largest share, 35%, on one V."], "on_the_method": {"known_error": "This sort of defect wasn't checked systematically, but donors' levels deeper than 0.1 eV were 0.3 eV from measured ones on average, and anion vacancies' 0.5 eV."}}, "run_times": {"this_property": ["Our DFT code, r²SCAN single point (9 atoms, 100 k-points): 7 s on 4 vCPUs (AMD EPYC).", "Our DFT code, HSE06 single point with band energies (9 atoms, 50 k-points, bands at 4 k-points): 43 s on 16 vCPUs (AMD EPYC).", "Our DFT code, r²SCAN single point with band energies (9 atoms, 162 k-points, bands at 4 k-points): 7 s on 4 vCPUs (AMD EPYC).", "Our DFT code, r²SCAN DFPT Γ-point phonons, permittivity and Born charges with their ground state (9 atoms, 100 k-points, further k-points of its own for the field's response): 17 s on 16 vCPUs (AMD EPYC).", "pydefect, finite-size charge corrections, 14 runs: 2 to 3 s each on 4 vCPUs, summing to 30 s.", "Its runs, timed or not, include those on the perfect crystal, and the semilocal search for the defect's structures."]}}